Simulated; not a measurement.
{"formula": "Hf3Co2Ir", "space_group": "P4/mmm", "property": "plasma frequency and Fermi velocity", "method": {"name": "r²SCAN", "program": "The DFT code and BoltzTraP2 26.3.1", "known_error": "In our tests on 28 metals, its plasma frequencies missed the measured ones by 13% in the median and were mostly too high, most of all in the magnets Fe and FeSn, at 1.7 and 2.6 times the measured."}, "notes": ["BoltzTraP2 interpolated the bands from 480 irreducible k-points. The sums over the Fermi surface are at 300 K, without spin–orbit coupling. The plasma frequency is Drude's, unscreened. All electrons are taken to have one mean free path λ, which isn't calculated. Correlations that make electrons heavier are left out.", "These are the figures of the magnetic order that is given, and can change much with that order.", "The remaining notes are on the crystal's structure and ground state.", "r²SCAN puts the magnetic metals Cr, Fe and Co too low in energy beside many of their compounds, so one that has been made can seem unstable, most of all where that element is among its competing phases.", "r²SCAN can give a metal moments that are too large, or that the real one lacks, and can choose the wrong order."], "structure": {"cell": {"a": 3.217, "c": 9.553}, "sites": [["Hf", "1a", 0, 0, 0], ["Hf", "2g", 0, 0, 0.3272], ["Co", "2h", 0.5, 0.5, 0.1666], ["Ir", "1d", 0.5, 0.5, 0.5]], "relaxed_in": "r²SCAN", "starting_structure": "a calculated one from the Alexandria database"}, "values": {"plasma_frequency_eV": 4.21, "rms_fermi_velocity_1e5_m_per_s": 4.56, "resistivity_times_mean_free_path_1e-16_ohm_m2": 13.5, "lowest_plasma_frequency_eV": 2.98, "highest_plasma_frequency_eV": 4.71, "resistivity_times_mean_free_path_along_best_axis_1e-16_ohm_m2": 11.1, "resistivity_times_mean_free_path_along_worst_axis_1e-16_ohm_m2": 24.3, "spin_polarisation_of_current_percent": 33}, "ground_state": {"method": "r²SCAN", "program": "dft", "energy_above_hull_meV_per_atom": 22, "magnetic_order": "ferromagnetic"}, "notes_on_the_results": {"notes": ["The plasma frequency is 4.71 eV in the ab plane and 2.98 along c, with a root mean square of 4.21.", "The resistivity times λ is 11.1 × 10⁻¹⁶ Ω m² in the ab plane and 24.3 along c, with a harmonic mean of 13.5.", "The mean plasma frequency is 3.43 eV for the majority spin and 2.44 eV for the minority spin, which add in squares. In these sums the two spins have 0.38 and 0.16 states per eV and atom, with root-mean-square velocities of 4.42 and 4.90 × 10⁵ m/s. With one relaxation time, the current's spin polarisation is 33%, in favour of the majority spin."]}, "run_times": {"this_property": ["r²SCAN single point with band energies, 5 runs (6 atoms, 1,024 k-points, spin-polarised): from 12 s (bands at 198 k-points) to 23 s (bands at 84 k-points) on 16 vCPUs (AMD EPYC), summing to 83 s.", "BoltzTraP2, band interpolation and Boltzmann transport, 3 runs (6 atoms, 11 bands): from 9 s (84 irreducible k-points) to 9 s (480 irreducible k-points) on 4 vCPUs (AMD EPYC), summing to 27 s.", "Together these used 24 vCPU-minutes."]}}